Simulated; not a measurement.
{"formula": "AgW3O9F", "space_group": "Cc", "property": "band gap under pressure", "method": {"name": "r²SCAN, from cells of slightly less and more volume with the shape and atoms relaxed, at 0 K", "program": "dft", "known_error": "In our tests of r²SCAN on nine mostly stiff crystals without moments, the gap's dE/d ln V was on average 1.0 eV from the measured one and its dE/dP 7 meV per GPa, though a soft crystal's error per GPa can be many times that."}, "notes": ["The slopes leave out spin–orbit coupling, which can change them.", "The remaining notes are on the crystal's structure and ground state.", "r²SCAN puts Cu's and Ag's filled d levels too high, so such a compound's gap is typically 0.8 to 1.5 eV too narrow, and can close.", "With spin–orbit coupling a gap in r²SCAN is usually too narrow, so it needn't be nearer the real one than the gap without."], "caution": "Some of these results are doubtful; see the notes after them.", "values": {"gap_slope_with_pressure_meV_per_GPa": -40.7, "gap_slope_with_log_volume_eV": 4.68, "least_direct_gap_slope_with_log_volume_eV": 4.61, "hydrostatic_bulk_modulus_GPa": 115}, "structure": {"cell": {"a": 7.431, "b": 12.732, "c": 8.757, "beta": 114.9}, "sites": [["Ag", "4a", 0, 0.1276, 0], ["W", "4a", -0.0014, 0.3717, 0.4805], ["W", "4a", 0.2426, 0.3797, 0.9789], ["W", "4a", 0.2476, 0.1246, 0.4821], ["O", "4a", 0.0186, 0.0859, 0.4951], ["O", "4a", 0.0284, 0.3377, 0.0135], ["O", "4a", 0.141, 0.3752, 0.7563], ["O", "4a", 0.1664, 0.1273, 0.2669], ["O", "4a", 0.2036, 0.4791, 0.5042], ["O", "4a", 0.2046, 0.269, 0.5126], ["O", "4a", 0.3412, 0.2324, 1.0019], ["O", "4a", 0.3505, 0.0178, 0.0125], ["O", "4a", 0.3969, 0.1248, 0.7598], ["F", "4a", 0.4037, 0.3759, 0.2272]], "relaxed_in": "r²SCAN", "starting_structure": "a guess, made by putting other elements into another crystal's structure, and relaxing or resizing it with learned potentials"}, "ground_state": {"method": "r²SCAN", "program": "dft", "energy_above_hull_meV_per_atom": 8, "band_gap_eV": 1.84, "band_gap_with_spin_orbit_eV": 1.62, "magnetic_order": "none"}, "notes_on_the_results": {"notes": ["With 2% less and more volume (steps of 0.02 in ln V), and the shape and atoms relaxed, the pressure changes by +2.27 and −2.33 GPa, which is a bulk modulus of 115 GPa. Each 1% of volume changes a by 0.46%, b by 0.10% and c by 0.33%, and the angles too.", "The r²SCAN gap changes by −96 meV when squeezed and by +91 meV when stretched, so dE/d ln V is 4.68 eV and dE/dP is −40.7 meV per GPa.", "The least direct gap changes by −89 meV when squeezed and by +96 meV when stretched, so its dE/d ln V is 4.61 eV and its dE/dP is −40.1 meV per GPa.", "Its elastic constants didn't settle whether the structure is mechanically stable, and these results are for it with its symmetry kept."]}, "run_times": {"this_property": ["r²SCAN relaxation in a fixed cell, 9 runs (28 atoms, 5×5×5 k-mesh): from 49 s (4 steps) to 1.8 min (8 steps) on 16 vCPUs (AMD EPYC), summing to 12 min.", "r²SCAN single point with band energies, 3 runs (28 atoms, 3×3×3 k-mesh, bands at 59 k-points): 19 to 25 s each on 16 vCPUs (AMD EPYC), summing to 65 s.", "Together these used 3.6 vCPU-hours."]}}